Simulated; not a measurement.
{"formula": "Cr3Ir", "space_group": "Pm-3n", "property": "relaxed structure and ground state", "method": {"name": "r²SCANh", "program": "dft", "in_general": "The crystal is relaxed with density functional theory in a plane-wave PAW code, using r²SCANh, a hybrid of r²SCAN with a tenth of exact exchange, with spin. DFT starts from a learned potential's guess (PET-MAD or PET-OMat) where that lies near the starting structure, and from the starting structure too where the guess goes far. A few collinear magnetic orders are tried wherever a moment survives, and the relaxation keeps the starting symmetry unless such an order lowers it. All this is at 0 K, for perfectly ordered crystals, without zero-point energy, spin–orbit coupling, a Hubbard U or long-range dispersion forces. Here r²SCAN relaxes each crystal first and searches its magnetic orders. r²SCANh then relaxes it again on a coarser k-mesh, and its energy is corrected to the usual mesh by the change that r²SCAN shows between the two. That leaves an error of about 2 meV per atom in an insulator, and up to 20 in a metal. Where both functionals give a crystal no moments and a gap of over 0.15 eV, and r²SCAN shows that the coarser mesh displaces its structure, that is corrected in the same way.", "caveats": ["In a magnetic alloy or element, r²SCANh has several states of the d orbitals, and one of lower symmetry may lie below this one. In our tests in HSE06 one did in four of eight such metals, by 0.04 to 0.21 eV per atom."]}, "notes": ["In a magnetic alloy or element, r²SCANh has several states of the d orbitals, and one of lower symmetry may lie below this one. In our tests in HSE06 one did in four of eight such metals, by 0.04 to 0.21 eV per atom.", "r²SCANh began from r²SCAN's result, and ran on a coarser k-mesh. Its energy is corrected to the usual mesh by the change that r²SCAN shows between the two, which in a metal leaves it uncertain by 5 to 20 meV per atom."], "structure": {"cell": {"a": 4.81}, "sites": [["Cr", "6c", 0.25, 0, 0.5], ["Ir", "2a", 0, 0, 0]], "relaxed_in": "r²SCANh", "starting_structure": "a measured one from the Crystallography Open Database", "before_relaxation": {"space_group": "Pm-3n", "cell": {"a": 4.685}, "sites": [["Cr", "6c", 0.25, 0, 0.5], ["Ir", "2a", 0, 0, 0]]}}, "values": {"volume_Å3_per_atom": 13.91, "density_g_per_cm3": 10.39, "formation_energy_eV_per_atom": 0.052, "band_gap_eV": 0.0, "magnetic_order": "ferrimagnetic", "net_spin_moment_μB_per_formula_unit": 0.27, "largest_atomic_spin_moment_μB": 2.86}, "measured": ["Measured at an unlisted temperature: a = 4.685 Å (Flükiger et al., Journal of Physics and Chemistry of Solids 32, 459, 1971; COD 1524369). The relaxed volume is 8.2% larger."], "notes_on_the_results": {"notes": ["Relaxed Cr₃Ir: space group Pm-3n, 8 atoms in the primitive cell, 13.91 Å³ per atom, 10.39 g/cm³", "Neighbours: Cr has 10 Cr (2 at 2.40 and 8 at 2.95 Å) and 4 Ir at 2.69 Å. Ir has 12 Cr at 2.69 Å [icosahedron].", "Formation energy: 0.052 eV per atom, from antiferromagnetic bcc Cr (space group Im-3m) and fcc Ir (space group Fm-3m).", "Magnetism: ferrimagnetic, with a net moment of 0.27 μB per formula unit (μ₀M = 0.057 T). Spins are opposed in all of the Cr–Cr pairs at 2.40 Å and in half at 2.95 Å. The moments within atomic spheres, whose radii are about 0.4 of each atom's shortest bond and so grow with it, are Cr 2.86 and −2.76; Ir 0.06 μB. This order is the lowest that a search in r²SCAN found from 31 collinear starts. In r²SCAN itself, the best order with opposed spins lies 231 meV per Cr below parallel spins.", "This order strains the crystal by up to 0.9% and shifts atoms by up to 0.04 Å, which is averaged out in the structure above.", "r²SCAN had relaxed the crystal to 13.11 Å³ per atom.", "Band gap (r²SCANh): none, so it is a metal."], "on_the_method": {"caveats": ["Its ground state is ferrimagnetic by opposed spins, unequal in size or number, on sites that are all alike in the starting structure."]}}, "run_times": {"this_calculation": ["r²SCAN single point, 36 runs (8 atoms): from 5 s to 67 s (both of those: 500 k-points, spin-polarised, light settings) on 4 vCPUs, summing to 12 min.", "r²SCAN single point, 8 runs (spin-polarised): from 8 s (16 atoms, 6×6×6 k-mesh, light settings) to 30 s (16 atoms, 250 k-points, light settings) on 16 vCPUs, summing to 1.9 min.", "r²SCAN relaxation, 7 runs (spin-polarised): from 5 s (8 atoms, 500 k-points, 5 steps) to 55 s (16 atoms, 6×6×6 k-mesh, 9 steps) on 16 vCPUs (AMD EPYC), summing to 2.7 min.", "r²SCANh single point, 4 runs (8 atoms, 128 k-points, spin-polarised): 63 s to 3.0 min each on 16 vCPUs, summing to 7.0 min.", "r²SCANh single point, with its SCF unconverged, 4 runs (8 atoms, 128 k-points, spin-polarised): 32 to 74 s each on 16 vCPUs (AMD EPYC), summing to 3.4 min.", "r²SCANh relaxation, 2 runs (8 atoms, 128 k-points, spin-polarised): 2.3 min (4 steps) and 8.6 min (5 steps) on 16 vCPUs.", "r²SCANh relaxation, with its SCF unconverged (8 atoms, 128 k-points, spin-polarised): 40 s on 16 vCPUs (AMD EPYC).", "Together these used 7.9 vCPU-hours."]}}